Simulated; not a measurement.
{"formula": "NaNpF6", "space_group": "Fm-3m", "property": "relaxed structure and formation energy", "method": {"name": "r²SCAN+U (U = 1 eV on Np)", "program": "dft", "known_error": "On 18 oxides and halides of Np and Pu in our tests, each left out of the fit of its elements' energies, it missed measured formation enthalpies by 0.04 eV per atom on average, but, partly against estimated enthalpies, it put some halides 0.05 to 0.27 too low."}, "notes": ["A learned potential took the relaxation's first steps, and DFT finished it. No distortion of lower symmetry was looked for, except any that an order of spins or orbitals brings, so the crystal may be unstable against one.", "The values with spin–orbit coupling rest on a further run, with no atom moved and the spins started along c. All the others leave it out.", "The hull is built from a list of measured and predicted phases of these elements, in the same method. Most of those were relaxed by a learned potential and then loosely by DFT, which in a few left the potential's cell as it was.", "The energies of the metals with a U, and of O₂, F₂ and Cl₂, each have a shift that is fitted to measured formation enthalpies.", "In our tests on halides, partly against estimated enthalpies, the method favoured trivalent Np too much, by up to 0.25 eV per atom, which bears on the energy above the hull.", "The formation energy is relative to bcc Na, Np's fitted energy and F₂'s fitted energy.", "Our list of phases has no other structure of this formula, so none was compared.", "The moments on neptunium are the spins alone, without the orbital moment, which opposes the spin and is usually as large or larger. The real moments on neptunium, and their order, may be quite different, or they may vanish.", "Neptunium has no stable isotope, so this crystal is radioactive.", "The formation energy isn't corrected for spin–orbit coupling.", "In our tests on NpO₂ and PuO₂, the gap in r²SCAN+U was 0.9 to 1.4 eV too narrow (against the measured gaps in McCleskey et al., J. Appl. Phys. 113, 013515, 2013).", "With spin–orbit coupling a gap in r²SCAN+U is usually too narrow, so it needn't be nearer the real one than the gap without.", "r²SCAN+U can choose the wrong magnetic order, or give one to a crystal that really has none."], "caution": "Some of these results are doubtful; see the notes after them.", "structure": {"cell": {"a": 8.689}, "sites": [["Na", "4a", 0, 0, 0], ["Np", "4b", 0.5, 0.5, 0.5], ["F", "24e", 0.2619, 0, 0]], "relaxed_in": "r²SCAN+U (U = 1 eV on Np)", "before_relaxation": {"source": "a calculated one, made by putting other elements into a structure from the Materials Project or the Crystallography Open Database and relaxing it with the learned potential PET-OMat", "space_group": "Fm-3m", "cell": {"a": 8.807}, "sites": [["Na", "4a", 0, 0, 0], ["Np", "4b", 0.5, 0.5, 0.5], ["F", "24e", 0.2641, 0, 0]]}}, "values": {"formation_energy_eV_per_atom": -3.426, "energy_above_hull_meV_per_atom": 0, "band_gap_eV": 2.05, "gap_is_direct": true, "least_direct_gap_eV": 2.05, "density_g_per_cm3": 3.79, "volume_Å3_per_atom": 20.5, "magnetic_order": "ferromagnetic", "kind_of_order_is_decided_in_this_method": false, "net_moment_μB_per_formula_unit": 2.0, "band_gap_with_spin_orbit_eV": 1.81, "dimensions_of_bonding": 3, "is_polar": false, "nearest_neighbours_Å": {"Np–F": 2.07, "Na–F": 2.28}, "neighbours": {"Na": "6 F at 2.28 Å [NaF₆ octahedron]", "Np": "6 F at 2.07 Å [NpF₆ octahedron]", "F": "1 Np at 2.07 Å and 1 Na at 2.28 Å"}, "lowest_mixture_of_other_formulas": [{"formula": "Na3NpF8", "space_group": "I4/mmm", "share_of_atoms": 0.409, "formation_energy_eV_per_atom": -3.322, "structure_is_by_analogy": true}, {"formula": "NpF6", "space_group": "Pnma", "share_of_atoms": 0.318, "formation_energy_eV_per_atom": -3.188, "structure_is_from": "the Materials Project"}, {"formula": "NaNp2F9", "space_group": "Cc", "share_of_atoms": 0.273, "formation_energy_eV_per_atom": -3.836, "structure_is_by_analogy": true}], "energy_above_that_mixture_meV_per_atom": -7}, "notes_on_the_results": {"notes": ["The lowest orders that were compared lie within 1 meV per magnetic atom of each other, so in this method the crystal would order only below about 10 K, if at all, unless other pairs of spins couple more strongly.", "Through its 6 F, Na shares corners with 6 Np. Through its 6 F, Np shares corners with 6 Na.", "The NaNp₂F₉ in the mixture lies 4 meV per atom below a measured form, which is in space group Pnma (COD 2106862).", "The relaxed crystal is itself among the listed phases, one built by analogy with a form of NaUF₆.", "The magnetic order is undecided, since the lowest states are too close to rank with confidence.", "An order of the f orbitals strains the crystal by up to 1.8% and shifts atoms by up to 0.01 Å, which is averaged out in the structure that is given.", "Occupations of the f shells' natural orbitals, out of 1 for each spin, with U = 1 eV on Np: Np, majority 0.99 × 2, 0.24 × 2, 0.16, 0.09 × 2 and minority 0.16 × 3, 0.08 × 2, 0.05, 0.00. These 5f orbitals are found without spin–orbit coupling, which would mix them, so the real states are combinations of them.", "The electrons with a U may settle in several states, and this is the lowest that a search found in this cell. The orbitals with a U have less symmetry than the starting structure, and the atoms were free to follow. An order of f orbitals can distort a crystal far more here than it really does.", "The band gap is direct, at L. Both edges of the gap belong to the majority spin."]}, "run_times": {"relaxation_and_ground_state": ["r²SCAN+U single point, 15 runs: from 8 s (8 atoms, 3×3×3 k-mesh, spin-polarised, light settings) to 44 s (16 atoms, 32 k-points, spin-polarised, light settings) on 4 vCPUs (Intel Xeon), summing to 5.4 min.", "r²SCAN+U single point (16 atoms, 108 k-points, spin-polarised): 24 s on 16 vCPUs (Intel Xeon).", "r²SCAN+U search for the lowest filling of the orbitals, 3 runs (8 atoms, 16 k-points, spin-polarised, light settings): 6 to 68 s each on 4 vCPUs (Intel Xeon), summing to 1.9 min.", "r²SCAN+U relaxation, 3 runs (8 atoms, 4×4×4 k-mesh, spin-polarised): from 72 s (8 steps) to 4.0 min (11 steps) on 4 vCPUs (Intel Xeon), summing to 6.6 min.", "r²SCAN+U relaxation (8 atoms, 6×6×6 k-mesh, spin-polarised, 2 steps): 13 s on 16 vCPUs (Intel Xeon).", "r²SCAN+U single point with band energies (8 atoms, 6×6×6 k-mesh, bands at 61 k-points, spin-polarised): 15 s on 16 vCPUs (Intel Xeon).", "r²SCAN+U single point with band energies, 2 runs (8 atoms, spin-polarised): 20 s (50 k-points, bands at 12 k-points) and 31 s (6×6×6 k-mesh, bands at 28 k-points) on 4 vCPUs (Intel Xeon).", "r²SCAN+U+SOC single point with band energies (8 atoms, 50 k-points, bands at 12 k-points): 2.1 min on 4 vCPUs (Intel Xeon).", "r²SCAN+U+SOC single point with band energies (8 atoms, 50 k-points, with a search for the band edges over many further k-points): 2.2 min on 16 vCPUs (Intel Xeon).", "Together these used 2.0 vCPU-hours."]}}